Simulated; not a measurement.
{"formula": "Na2VBr2Cl2", "space_group": "Cmmm", "property": "magnetic ground state among collinear orders", "method": {"name": "r²SCAN+U+rVV10 (U = 1 eV on V)", "program": "dft", "known_error": "On oxides and halides with a U in our tests, it told rightly whether a magnet has a net moment or is an antiferromagnet in 158 of 184, missed measured ordered moments by 0.3 μB on average, and gave an order to 10 of 11 that really have none. Its competing phases and elements may have used any of our builds. Put on one zero, their energies agreed within 0.13 meV per atom in nine of ten, but about one magnetic run in fifty ended in another state."}, "notes": ["The moments are spins alone, and a site's is that within a sphere whose radius is about 0.4 of its atom's shortest bond.", "In our tests on five chlorides and bromides, the gap in r²SCAN with a U was up to 1.5 eV too narrow."], "caution": "Some of these results are doubtful; see the notes after them.", "structure": {"cell": {"a": 7.769, "b": 11.59, "c": 3.83}, "sites": [["Na", "4e", 0.25, 0.25, 0], ["V", "2c", 0.5, 0, 0.5], ["Br", "4g", 0.2599, 0, 0], ["Cl", "4j", 0, 0.2824, 0.5]], "relaxed_in": "r²SCAN+U+rVV10 (U = 1 eV on V)", "starting_structure": "a calculated one, made by putting other elements into a structure from the Materials Project or the Crystallography Open Database and relaxing it with the learned potential PET-OMat"}, "values": {"magnetic_order": "antiferromagnetic", "kind_of_order_is_decided_in_this_method": true, "net_moment_μB_per_formula_unit": 0.0, "site_moments_μB": {"V": [2.52, -2.52]}, "list_of_orders": [{"order": "the ground state's order (spins opposed in all of the V–V pairs at 3.86 Å and half at 6.97 Å)", "energy_meV_per_magnetic_atom": -4.0}, {"order": "spins opposed in all of the V–V pairs at 3.86 Å and 1/4 at 6.97 Å", "energy_meV_per_magnetic_atom": -4.0}, {"order": "spins opposed in all of the V–V pairs at 3.86 Å and none at 6.97 Å", "energy_meV_per_magnetic_atom": -3.9}, {"order": "spins opposed in all of the V–V pairs at 3.86 Å and 3/4 at 6.97 Å", "energy_meV_per_magnetic_atom": -3.9}, {"order": "parallel spins", "energy_meV_per_magnetic_atom": 0}]}, "ground_state": {"method": "r²SCAN+U+rVV10", "program": "dft", "energy_above_hull_meV_per_atom": 13}, "notes_on_the_results": {"notes": ["By their coarse meshes of k-points, the list's energies can be several meV off.", "The crystal's relaxation began in space group C2/m with 7 atoms in the primitive cell, and ended within 0.03 Å of the higher symmetry of space group Cmmm.", "Spins are opposed in all of the V–V pairs at 3.83 Å. The spins form alternating (111) layers, 3.3 Å apart.", "This is the lowest state found from nine collinear starts. The list's distances and energies, per V, are from rougher runs with fewer k-points, on the structure relaxed from parallel spins. With the two compared states relaxed and with the full k-points, this state lies 5.4 meV per V below parallel spins. The list leaves out further states, from −3.8 up."]}}